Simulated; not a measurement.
{"formula": "Ra3Ir(CN)3", "space_group": "P6_3/m", "property": "Mössbauer parameters", "of": {"nucleus": "193Ir"}, "method": {"name": "r²SCAN", "program": "dft", "known_error": "These runs use's own PAW data, which differ from the ground state's."}, "notes": ["Spin–orbit coupling is left out, which can move the gradients at and beside Ir. In our tests it moved some heavy elements' by next to nothing, and Bi's in Bi₂Se₃ by over half.", "The remaining notes are on the crystal's structure and ground state.", "Nearly all the compounds of Ra from which the hull is built are copies of like elements' compounds, so a missing competing phase is likelier than usual."], "structure": {"cell": {"a": 9.455, "c": 5.985}, "sites": [["Ra", "6h", 0.3792, 0.0749, 0.25], ["Ir", "2c", "1/3", "2/3", 0.25], ["C", "6h", 0.1511, 0.699, 0.25], ["N", "6h", 0.035, 0.7238, 0.25]], "relaxed_in": "r²SCAN", "starting_structure": "a guess, made by putting other elements into another crystal's structure, with its cell estimated from like compounds, by learned potentials and a fit to DFT's volumes"}, "values": {"sites": {"Ir": {"isomer_shift_mm_per_s": 0.65, "quadrupole_splitting_mm_per_s": 5.06, "Vzz_1e21_V_per_m2": 32.8, "asymmetry": 0, "Vzz_axis": "along c"}}}, "ground_state": {"method": "r²SCAN", "program": "dft", "energy_above_hull_meV_per_atom": 0, "magnetic_order": "none"}, "notes_on_the_results": {"notes": ["The parameters are for atoms at rest. Velocities are for the γ ray of 73 keV. The splitting has the sign of eQVzz, for the ground level's tabulated quadrupole moment Q of +751 mb (Stone, IAEA, INDC(NDS)-0833, 2021).", "By Löwdin's projections in the DFT code, Ir's d orbitals hold 7.67 electrons, and dxy + dx²−y² − (dxz + dyz)/2 − dz² is −0.41, with z along the axis of Vzz. These counts move charge from anions to cations, so they compare only between sites with like neighbours, and to about 0.03 electron. A positive imbalance makes Vzz more positive, but uneven p orbitals, which aren't counted, often outweigh it.", "The isomer shift is against Ir metal, from the density at the nucleus by a straight line that is fitted to the measured shifts of 7 sites. So few sites make the known error itself unsure, and five of them are complex ions, which we calculated in salts of our own choice.", "The remaining notes are on the crystal's structure and ground state.", "At its size, the gap in r²SCAN is typically 20 to 40% too narrow, by our tests, and can be under half the real one."]}, "run_times": {"this_property": ["r²SCAN single point with electric field gradients (20 atoms, 112 k-points): 17 s on 4 vCPUs (Intel Xeon).", "r²SCAN single point (20 atoms, 112 k-points): 58 s on 4 vCPUs (Intel Xeon).", "Together these used 5.0 vCPU-minutes."]}}